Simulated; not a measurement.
{"formula": "Ca2Rh4GaAs3", "space_group": "P-4m2", "property": "electric field gradients and quadrupole couplings", "method": {"name": "r²SCAN", "program": "dft", "known_error": "In our tests on 74 crystals, 83 quadrupole couplings of various elements lay typically 10% from the measured ones, and within 25% four times in five, though small ones can be far off."}, "notes": ["The gradients are for atoms at rest. Vzz is the tensor's principal value of largest size. A coupling is the size of eQVzz/h, for the isotope's tabulated quadrupole moment Q (Stone, IAEA, INDC(NDS)-0833, 2021). A site's number counts its element's sites in the structure's order."], "caution": "Some of these results are doubtful; see the notes after them.", "values": {"sites": {"Ca": {"Vzz_1e21_V_per_m2": 0.86, "asymmetry": 0.79, "isotope": "43Ca", "quadrupole_coupling_size_MHz": 0.844, "highest_NQR_line_MHz": 0.169}, "Rh1": {"Vzz_1e21_V_per_m2": -1.82, "asymmetry": 0.0}, "Rh2": {"Vzz_1e21_V_per_m2": 0.57, "asymmetry": 0.0}, "Rh3": {"Vzz_1e21_V_per_m2": 8.19, "asymmetry": 0.18}, "Ga": {"Vzz_1e21_V_per_m2": -5.22, "asymmetry": 0.0, "isotope": "69Ga", "quadrupole_coupling_size_MHz": 21.6, "highest_NQR_line_MHz": 10.8}, "As1": {"Vzz_1e21_V_per_m2": -5.58, "asymmetry": 0.0, "Vzz_axis": "along c", "isotope": "75As", "quadrupole_coupling_size_MHz": 41.9, "highest_NQR_line_MHz": 21.0}, "As2": {"Vzz_1e21_V_per_m2": -6.35, "asymmetry": 0.43, "Vzz_axis": "along c (towards a neighbouring Rh)", "isotope": "75As", "quadrupole_coupling_size_MHz": 47.7, "highest_NQR_line_MHz": 24.6}}}, "structure": {"cell": {"a": 4.143, "c": 10.286}, "sites": [["Ca", "2g", 0, 0.5, 0.2529], ["Rh", "1a", 0, 0, 0], ["Rh", "1b", 0.5, 0.5, 0], ["Rh", "2g", 0, 0.5, 0.6324], ["Ga", "1c", 0.5, 0.5, 0.5], ["As", "1d", 0, 0, 0.5], ["As", "2g", 0, 0.5, 0.8651]], "relaxed_in": "r²SCAN", "starting_structure": "a calculated one from the Alexandria database"}, "ground_state": {"method": "r²SCAN", "program": "dft", "energy_above_hull_meV_per_atom": 50, "magnetic_order": "none"}, "notes_on_the_results": {"notes": ["By Löwdin's projections, As1's p orbital along the axis of Vzz holds 1.28 electrons, and the two across it 1.13 each on average; As2's p orbital along the axis of Vzz holds 1.22 electrons, and the two across it 1.19 each on average. These counts move charge from anions to cations, so they compare only between sites with like neighbours, and to about 0.03 electron. In our tests an imbalance of under 0.2 electron followed the gradient poorly.", "At Ca, Rh1, Rh2, Rh3 and Ga, a coarser mesh of k-points may change the gradient by up to a quarter, or by 0.04 × 10²¹ V/m² where it is small."]}, "run_times": {"this_property": ["r²SCAN single point with electric field gradients (10 atoms, 2,250 k-points): 22 s on 16 vCPUs (AMD EPYC).", "r²SCAN single point with electric field gradients (10 atoms, 1,024 k-points): 48 s on 4 vCPUs (AMD EPYC).", "r²SCAN single point (10 atoms, 486 k-points): 41 s on 4 vCPUs (AMD EPYC).", "Together these used 12 vCPU-minutes."]}}